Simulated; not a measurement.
{"subject": "A step of wet etching: the Si–O bond of Si(OH)₃–OAl(OH)₃⁻, attacked in water by F⁻, with 3 further water molecules", "context": "The cluster is a free molecule that stands for one site of a silicate of Al, with no lattice to hold it. A metal starts with at most four neighbours here, fewer than it has in many solids, and so may react far more easily than its film. Its levels include its uptake of water, which is taken to be fast, so they aren't like for like with a nonmetal's. It can take up only the case's own few waters, which it shares with any second metal, so it may still have too few. The etchant is met in ammonium fluoride and buffered HF. Clusters and etchants are crossed systematically, so this needn't be a workable etch, and one step's rate isn't a film's etch rate.", "cluster_smiles": "[OH][Al-]([OH])([OH])[O:2][Si:1](O)(O)O", "etchant_smiles": "[F-:3]", "numbered_atoms": "1 is the centre, 2 leaves it, and 3 or an atom like it attacks. Protons on N, O, S and halogens are free to move, so the names are of the starting forms.", "total_charge": -2, "method": {"search": "A learned potential (OrbMol-v2), with a correction for the solvent that we fitted to DFT, searched at random for the complexes, intermediates and saddles, with protons passing directly or by way of the other molecules. It kept only paths on which the named etchant breaks the named bond, though a water may bind the centre too, and which leave the cluster's other bonds whole. So an attack by another of the molecules, on another bond or on a capping group may be faster. It also left out structures with a further bridge to a metal, which can be much lower. Most of that search ran on a quicker network that we taught to copy the potential, which then refined the lowest. A second search tried more of the waters on each metal, and other ways of sharing them and their protons, at the minima and saddles of the likelier paths, and a third did so again at those that then seemed to decide the barrier. DFT converged those that seemed clearly lower, and ωB97M-V chose among them. B3LYP-D4 binds each of a metal's ligands about 10 kJ/mol more weakly than ωB97M-V. That, and its liking for H₃O⁺, were then allowed for in choosing those forms, the paths and the side wells. All structures are closed shells, so no path by way of radicals, or of the solid's own electrons and holes, was searched.", "structures_and_vibrations": "B3LYP-D4 in PySCF, in a C-PCM continuum of water with SMD's radii (but at least 2 Å for metals), then converged the lowest candidates, followed each saddle downhill to both its ends by relaxations in short steps, and gave the vibrations, by differences of its forces. Its basis is def2-SVP on H to F, and def2-TZVP on heavier atoms without the main groups' f functions, with diffuse functions on N, chalcogens and halogens. Every structure, vibration and energy here is from DFT or beyond. ", "energies": "Final energies are single points by PySCF, in the def2-TZVPD basis with density fitting, in SMD's continuum of water at 25 °C, with SMD18's radii for Br and I and at least 2 Å for each metal. Elements past Kr have def2's scalar-relativistic core potentials, and there is no other relativity, no spin–orbit coupling and no counterpoise correction. The second continuum is C-PCM, with 1.2 times the van der Waals radii (1.32 Å for H, and at least 2.4 Å for metals) and no surface tensions. The values in a vacuum are on the same structures. There most ions with two or more negative charges don't bind their last electrons, which only the basis holds in. CCSD(T) is a composite estimate of its basis limit in a vacuum, with ωB97M-V's solvation energy added: Hartree–Fock in quadruple zeta, MP2's correlation extrapolated from triple and quadruple zeta (both by PySCF), and Psi4's DLPNO-CCSD(T) less its local MP2 in triple zeta, with its normal cut-offs, but for a tight one on pairs and looser ones on triples. The bases are jun-cc-pV(n+d)Z for H, B to F and Al to Cl, cc-pwCVnZ for the d block, and aug-cc-pwCVnZ less its highest diffuse shell for the heavier p block, with core potentials from Cu on. The d block's outer cores and the heavier p block's d shells are correlated, and other cores are frozen. On 14 small reactions of ours, the local approximation was 0.014 eV (0.6% of their mean size) from canonical CCSD(T) on average, and at most 0.04 eV (3%), and bound every complex a little too weakly.", "charges_and_bond_orders": "Charges, Wiberg's bond orders (both in intrinsic atomic orbitals) and frontier levels are ωB97M-V's in SMD. Atoms are numbered by their lines in that point's own structure, and angles are in degrees.", "free_energies": "A free energy adds to each method's energy the zero-point and thermal terms of a rigid rotor and harmonic oscillator, with Grimme's free-rotor entropy for soft modes, at 1 mol/L. Each state is the lowest arrangement that was found for it, with no symmetry number or entropy of conformers, so values are for one bond. Changes of conformer and of hydrogen bonds, the moves of protons away from an intermediate's centre or within the reactants' and products' complexes, and a metal's uptake of water are all taken to be fast.", "barriers_and_rates": "The barrier is the largest rise in free energy along the path, from the separate reactants, their complex, or any intermediate that is reached before that rise's top. B3LYP-D4, with estimated thermal terms, judges which minima off the path are so reached. But where such a minimum seemed deep enough to raise the barrier, and its way in lay within about 30 kJ/mol of that top, ωB97M-V at 25 °C settles it for all methods. Every method's barrier is along the path that is lowest by ωB97M-V, which needn't be its own lowest. Rates are Eyring's, with no tunnelling or recrossing. The continuum is that of pure water at 25 °C at every temperature, which is a rough stand-in for a hot or concentrated bath, and its own entropy is counted in the energy. Bringing molecules together costs a gas's entropy here, so a barrier from the separate reactants probably grows too fast with temperature, by roughly 15 kJ/mol in 100 K, and these rates give no reliable activation energy."}, "known_errors": "These calculations missed their check against measurements, in every method. On 31 measured rates of molecules in water, ωB97M-V's barriers are 13 kJ/mol (17%) off on average, which is over a hundredfold in rate. It orders 49 of 53 clearly different pairs of molecules' rates rightly, but its differences are about as far off as the measured ones are large. Against 19 etch rates of Si, Ge and their compounds, each taken as one site's barrier, it's 27 kJ/mol (30%) off, and orders only 16 of 21 clear pairs rightly, so it doesn't predict selectivities. Its 22 activation energies are 30 kJ/mol (51%) too low on average. No molecule tested an oxidation, fluoride's attack on Si, or any bond of Si or Ge but Si–O, and nothing tested HfO₂, ZrO₂, a low-k film or any III–V compound but AlN. For Si–O bonds, ωB97M-V's barriers are 13 kJ/mol (19%) too high on average for four methylsiloxanes with H₃O⁺ and OH⁻, but 30 (30%) too low against six etch rates of silica. In our own tests, three new searches in place of the one, with an earlier and less thorough way of following them up, moved 102 barriers by 4 kJ/mol (6%) on average, 13 of them by over 10, and by at most 26. Converging and vibrating the structures again in a triple-zeta basis on every atom moved 21 smaller cases' barriers by 1.2 kJ/mol (1.4%) on average, and by at most 4. The forces leave out the grid's response. Adding it, on a finer grid, moved 34 structures' free energies by 0.3 kJ/mol on average (0.4% of a typical barrier), and by at most 3.", "separate_reactants": {"about": "The zero of every level is the cluster alone at 1 mol/L, and the etchant together with its waters at 1 mol/L, each in the continuum. Its metal has taken up no more water there, so the other levels include any that it then binds.", "cluster": {"centre": "Si6", "centre's_charge": 1.94, "centre's_neighbours": [{"atoms": "Si6–O5", "group": "O(Al), which leaves", "length_ang": 1.606, "bond_order": 0.81, "charge": -1.09, "hydrogen_bonds_accepted": 0}, {"atoms": "Si6–O7", "group": "OH", "length_ang": 1.648, "bond_order": 0.72, "charge": -0.92, "hydrogen_bonds_accepted": 0, "angle_from_the_leaving_atom": 114}, {"atoms": "Si6–O8", "group": "OH", "length_ang": 1.651, "bond_order": 0.72, "charge": -0.92, "hydrogen_bonds_accepted": 0, "angle_from_the_leaving_atom": 112}, {"atoms": "Si6–O9", "group": "OH", "length_ang": 1.644, "bond_order": 0.74, "charge": -0.95, "hydrogen_bonds_accepted": 0, "angle_from_the_leaving_atom": 110}], "highest_filled_eV": -10.406, "lowest_empty_eV": 0.567}, "etchant_with_its_waters": {"molecules": "F⁻ + 3 H₂O", "highest_filled_eV": -11.043, "imaginary_modes_counted_as_real_per_cm": ["44i"]}}, "mechanism": "associative: the centre takes a new group, and the bond breaks afterwards", "lowest_path_found": [{"point": "the reactants' complex", "molecules": "AlSiH₆O₇⁻ + F⁻ + 3 H₂O", "free_energy_at_25_C_kJ_per_mol": {"ωB97M-V": 18.8, "PBE0-D3(BJ)": 13.2, "r²SCAN-D4": 5.8, "LC-ωPBE-D3(BJ)": 23.5, "ωB97M-V in C-PCM": 11.5}, "energy_without_thermal_terms_by_ωB97M-V_kJ_per_mol": -69.2, "centre": "Si6", "centre's_charge": 1.92, "centre's_neighbours": [{"atoms": "Si6–O5", "group": "O(Al), which leaves", "length_ang": 1.603, "bond_order": 0.8, "charge": -1.07, "hydrogen_bonds_accepted": 0}, {"atoms": "Si6–O7", "group": "OH", "length_ang": 1.656, "bond_order": 0.71, "charge": -0.93, "hydrogen_bonds_accepted": 0, "angle_from_the_leaving_atom": 112}, {"atoms": "Si6–O8", "group": "OH", "length_ang": 1.647, "bond_order": 0.74, "charge": -0.96, "hydrogen_bonds_accepted": 0, "angle_from_the_leaving_atom": 111}, {"atoms": "Si6–O9", "group": "OH", "length_ang": 1.633, "bond_order": 0.76, "charge": -0.97, "hydrogen_bonds_accepted": 0, "angle_from_the_leaving_atom": 113}]}, {"point": "saddle 1", "what": "Between the two ends of its descents, Si6–F10 forms.", "unstable_mode_per_cm": "160i", "that_mode_mostly_changes": ["Si6–F10"], "free_energy_at_25_C_kJ_per_mol": {"ωB97M-V": 61.7, "PBE0-D3(BJ)": 66.1, "r²SCAN-D4": 55.3, "LC-ωPBE-D3(BJ)": 72.0, "ωB97M-V in C-PCM": 57.6}, "energy_without_thermal_terms_by_ωB97M-V_kJ_per_mol": -30.7, "centre": "Si6", "centre's_charge": 1.89, "centre's_neighbours": [{"atoms": "Si6–O5", "group": "O(Al), which leaves", "length_ang": 1.618, "bond_order": 0.77, "charge": -1.07, "hydrogen_bonds_accepted": 0}, {"atoms": "Si6–O7", "group": "OH", "length_ang": 1.673, "bond_order": 0.71, "charge": -0.93, "hydrogen_bonds_accepted": 0, "angle_from_the_leaving_atom": 119}, {"atoms": "Si6–O8", "group": "OH", "length_ang": 1.705, "bond_order": 0.63, "charge": -0.98, "hydrogen_bonds_accepted": 0, "angle_from_the_leaving_atom": 102}, {"atoms": "Si6–O9", "group": "OH", "length_ang": 1.69, "bond_order": 0.66, "charge": -0.9, "hydrogen_bonds_accepted": 1, "angle_from_the_leaving_atom": 117}, {"atoms": "Si6–F10", "group": "F", "length_ang": 2.068, "bond_order": 0.28, "charge": -0.69, "hydrogen_bonds_accepted": 1, "angle_from_the_leaving_atom": 87}]}, {"point": "intermediate 1", "what": "an adduct", "molecules": "AlSiH₆O₇F²⁻ + 3 H₂O", "free_energy_at_25_C_kJ_per_mol": {"ωB97M-V": 58.1, "PBE0-D3(BJ)": 62.8, "r²SCAN-D4": 52.0, "LC-ωPBE-D3(BJ)": 68.3, "ωB97M-V in C-PCM": 55.9}, "energy_without_thermal_terms_by_ωB97M-V_kJ_per_mol": -34.7, "centre": "Si6", "centre's_charge": 1.88, "centre's_neighbours": [{"atoms": "Si6–O5", "group": "O(Al), which leaves", "length_ang": 1.629, "bond_order": 0.75, "charge": -1.08, "hydrogen_bonds_accepted": 0}, {"atoms": "Si6–O7", "group": "OH", "length_ang": 1.687, "bond_order": 0.69, "charge": -0.93, "hydrogen_bonds_accepted": 0, "angle_from_the_leaving_atom": 120}, {"atoms": "Si6–O8", "group": "OH", "length_ang": 1.729, "bond_order": 0.6, "charge": -0.98, "hydrogen_bonds_accepted": 0, "angle_from_the_leaving_atom": 99}, {"atoms": "Si6–O9", "group": "OH", "length_ang": 1.704, "bond_order": 0.64, "charge": -0.9, "hydrogen_bonds_accepted": 1, "angle_from_the_leaving_atom": 118}, {"atoms": "Si6–F10", "group": "F", "length_ang": 1.894, "bond_order": 0.36, "charge": -0.66, "hydrogen_bonds_accepted": 1, "angle_from_the_leaving_atom": 89}]}, {"point": "saddle 2", "what": "Between the two ends of its descents, H17 moves from O11 to O5.", "unstable_mode_per_cm": "192i", "that_mode_mostly_changes": ["O11–H17", "O5–H17"], "free_energy_at_25_C_kJ_per_mol": {"ωB97M-V": 89.9, "PBE0-D3(BJ)": 88.1, "r²SCAN-D4": 73.8, "LC-ωPBE-D3(BJ)": 96.2, "ωB97M-V in C-PCM": 86.3}, "energy_without_thermal_terms_by_ωB97M-V_kJ_per_mol": 6.0, "centre": "Si6", "centre's_charge": 1.9, "centre's_neighbours": [{"atoms": "Si6–O5", "group": "OH(Al), which leaves", "length_ang": 1.849, "bond_order": 0.45, "charge": -0.95, "hydrogen_bonds_accepted": 0}, {"atoms": "Si6–O7", "group": "OH", "length_ang": 1.673, "bond_order": 0.71, "charge": -0.95, "hydrogen_bonds_accepted": 0, "angle_from_the_leaving_atom": 92}, {"atoms": "Si6–O8", "group": "OH", "length_ang": 1.676, "bond_order": 0.7, "charge": -0.95, "hydrogen_bonds_accepted": 0, "angle_from_the_leaving_atom": 91}, {"atoms": "Si6–O9", "group": "OH", "length_ang": 1.68, "bond_order": 0.7, "charge": -0.94, "hydrogen_bonds_accepted": 0, "angle_from_the_leaving_atom": 92}, {"atoms": "Si6–F10", "group": "F", "length_ang": 1.726, "bond_order": 0.47, "charge": -0.68, "hydrogen_bonds_accepted": 0, "angle_from_the_leaving_atom": 180}], "other_changing_bonds": [{"atoms": "O5–H17", "length_ang": 1.103, "bond_order": 0.54}, {"atoms": "O11–H17", "length_ang": 1.366, "bond_order": 0.3}]}, {"point": "intermediate 2", "what": "an adduct", "molecules": "AlSiH₈O₈F²⁻ + 2 H₂O", "free_energy_at_25_C_kJ_per_mol": {"ωB97M-V": 67.4, "PBE0-D3(BJ)": 76.9, "r²SCAN-D4": 62.1, "LC-ωPBE-D3(BJ)": 76.9, "ωB97M-V in C-PCM": 64.8}, "energy_without_thermal_terms_by_ωB97M-V_kJ_per_mol": -25.2, "centre": "Si6", "centre's_charge": 1.9, "centre's_neighbours": [{"atoms": "Si6–O5", "group": "OH(Al), which leaves", "length_ang": 1.829, "bond_order": 0.46, "charge": -0.86, "hydrogen_bonds_accepted": 0}, {"atoms": "Si6–O7", "group": "OH", "length_ang": 1.692, "bond_order": 0.68, "charge": -0.94, "hydrogen_bonds_accepted": 0, "angle_from_the_leaving_atom": 86}, {"atoms": "Si6–O8", "group": "OH", "length_ang": 1.673, "bond_order": 0.71, "charge": -0.97, "hydrogen_bonds_accepted": 0, "angle_from_the_leaving_atom": 93}, {"atoms": "Si6–O9", "group": "OH", "length_ang": 1.669, "bond_order": 0.71, "charge": -0.96, "hydrogen_bonds_accepted": 0, "angle_from_the_leaving_atom": 91}, {"atoms": "Si6–F10", "group": "F", "length_ang": 1.73, "bond_order": 0.48, "charge": -0.67, "hydrogen_bonds_accepted": 0, "angle_from_the_leaving_atom": 176}]}, {"point": "saddle 3", "what": "Between the two ends of its descents, Si6–O5 breaks.", "unstable_mode_per_cm": "155i", "that_mode_mostly_changes": ["O5–Si6"], "free_energy_at_25_C_kJ_per_mol": {"ωB97M-V": 89.6, "PBE0-D3(BJ)": 97.7, "r²SCAN-D4": 80.0, "LC-ωPBE-D3(BJ)": 101.3, "ωB97M-V in C-PCM": 89.3}, "energy_without_thermal_terms_by_ωB97M-V_kJ_per_mol": -1.7, "centre": "Si6", "centre's_charge": 1.92, "centre's_neighbours": [{"atoms": "Si6–O5", "group": "OH(Al), which leaves", "length_ang": 2.288, "bond_order": 0.23, "charge": -0.87, "hydrogen_bonds_accepted": 1}, {"atoms": "Si6–O7", "group": "OH", "length_ang": 1.66, "bond_order": 0.71, "charge": -0.92, "hydrogen_bonds_accepted": 0, "angle_from_the_leaving_atom": 83}, {"atoms": "Si6–O8", "group": "OH", "length_ang": 1.638, "bond_order": 0.77, "charge": -0.96, "hydrogen_bonds_accepted": 0, "angle_from_the_leaving_atom": 86}, {"atoms": "Si6–O9", "group": "OH", "length_ang": 1.636, "bond_order": 0.77, "charge": -0.96, "hydrogen_bonds_accepted": 0, "angle_from_the_leaving_atom": 84}, {"atoms": "Si6–F10", "group": "F", "length_ang": 1.662, "bond_order": 0.54, "charge": -0.64, "hydrogen_bonds_accepted": 0, "angle_from_the_leaving_atom": 176}]}, {"point": "the products' complex", "molecules": "AlH₄O₄⁻ + SiH₂O₃F⁻ + 3 H₂O", "free_energy_at_25_C_kJ_per_mol": {"ωB97M-V": 57.0, "PBE0-D3(BJ)": 51.4, "r²SCAN-D4": 41.3, "LC-ωPBE-D3(BJ)": 67.5, "ωB97M-V in C-PCM": 51.4}, "energy_without_thermal_terms_by_ωB97M-V_kJ_per_mol": -34.0, "centre": "Si6", "centre's_charge": 1.91, "centre's_neighbours": [{"atoms": "Si6–O5", "group": "OH(Al), which leaves", "length_ang": 3.465, "bond_order": 0, "charge": -0.96, "hydrogen_bonds_accepted": 1}, {"atoms": "Si6–O7", "group": "OH", "length_ang": 1.649, "bond_order": 0.72, "charge": -0.96, "hydrogen_bonds_accepted": 0}, {"atoms": "Si6–O8", "group": "O", "length_ang": 1.583, "bond_order": 0.98, "charge": -1.11, "hydrogen_bonds_accepted": 2}, {"atoms": "Si6–O9", "group": "OH", "length_ang": 1.649, "bond_order": 0.72, "charge": -0.97, "hydrogen_bonds_accepted": 0}, {"atoms": "Si6–F10", "group": "F", "length_ang": 1.632, "bond_order": 0.58, "charge": -0.61, "hydrogen_bonds_accepted": 0}]}], "barrier": {"at_25_C_kJ_per_mol": {"ωB97M-V": 89.9, "PBE0-D3(BJ)": 97.7, "r²SCAN-D4": 80.0, "LC-ωPBE-D3(BJ)": 101.3, "ωB97M-V in C-PCM": 89.3}, "range_over_the_methods_kJ_per_mol": 21.3, "that_range_as_percent_of_ωB97M-V's_barrier": 24, "by_ωB97M-V_it_runs": "from the separate reactants to saddle 2", "its_parts_by_ωB97M-V_kJ_per_mol": {"energy_in_a_vacuum": 243.3, "the_continuum": -237.3, "zero_point_energy": 14.2, "thermal_enthalpy": -10.4, "minus_T_times_entropy": 80.1}, "the_same_rise_by_the_structures'_B3LYP-D4_kJ_per_mol": 100.0}, "rates": [{"celsius": 25, "barrier_by_ωB97M-V_kJ_per_mol": 89.9, "log10_of_the_rate_per_second_with_1_mol_per_L_of_etchant": {"ωB97M-V": -3.0, "PBE0-D3(BJ)": -4.3, "r²SCAN-D4": -1.2, "LC-ωPBE-D3(BJ)": -5.0, "ωB97M-V in C-PCM": -2.9}}, {"celsius": 80, "barrier_by_ωB97M-V_kJ_per_mol": 103.8, "log10_of_the_rate_per_second_with_1_mol_per_L_of_etchant": {"ωB97M-V": -2.5, "PBE0-D3(BJ)": -3.7, "r²SCAN-D4": -1.1, "LC-ωPBE-D3(BJ)": -4.2, "ωB97M-V in C-PCM": -2.4}}], "another_path": {"mechanism": "associative: the centre takes a new group, and the bond breaks afterwards", "points": ["the reactants' complex", "saddle 1", "intermediate 1", {"point": "saddle 4", "what": "Between the two ends of its descents, Si6–O5 breaks, H17 moves from O12 to O5 and H18 moves from O8 to O12.", "unstable_mode_per_cm": "162i", "that_mode_mostly_changes": ["O5–Si6"], "free_energy_at_25_C_kJ_per_mol": {"ωB97M-V": 99.9, "PBE0-D3(BJ)": 97.7, "r²SCAN-D4": 86.1, "LC-ωPBE-D3(BJ)": 108.9, "ωB97M-V in C-PCM": 90.3}, "energy_without_thermal_terms_by_ωB97M-V_kJ_per_mol": 15.0, "centre": "Si6", "centre's_charge": 1.92, "centre's_neighbours": [{"atoms": "Si6–O5", "group": "OH(Al), which leaves", "length_ang": 2.255, "bond_order": 0.23, "charge": -0.95, "hydrogen_bonds_accepted": 0}, {"atoms": "Si6–O7", "group": "OH", "length_ang": 1.645, "bond_order": 0.75, "charge": -0.94, "hydrogen_bonds_accepted": 0, "angle_from_the_leaving_atom": 87}, {"atoms": "Si6–O8", "group": "OH", "length_ang": 1.632, "bond_order": 0.79, "charge": -0.97, "hydrogen_bonds_accepted": 0, "angle_from_the_leaving_atom": 86}, {"atoms": "Si6–O9", "group": "OH", "length_ang": 1.662, "bond_order": 0.71, "charge": -0.93, "hydrogen_bonds_accepted": 0, "angle_from_the_leaving_atom": 81}, {"atoms": "Si6–F10", "group": "F", "length_ang": 1.664, "bond_order": 0.53, "charge": -0.64, "hydrogen_bonds_accepted": 0, "angle_from_the_leaving_atom": 175}], "other_changing_bonds": [{"atoms": "O8–H18", "length_ang": 1.026, "bond_order": 0.65}, {"atoms": "O12–H18", "length_ang": 1.539, "bond_order": 0.2}]}, "the products' complex"], "barrier_at_25_C_kJ_per_mol": {"ωB97M-V": 99.9, "PBE0-D3(BJ)": 97.7, "r²SCAN-D4": 86.1, "LC-ωPBE-D3(BJ)": 108.9, "ωB97M-V in C-PCM": 90.3}}, "net_reaction": {"about": "That bond's reaction with the neutral reagent, between separate molecules in the continuum with no explicit water, each at 1 mol/L but for water, which is pure. Against eight measured equilibria, ωB97M-V's net reactions are 28 kJ/mol (109%) too favourable for the four in which HF replaces a borate's OH, and 6 (47%) off on average for the rest. Against the NBS tables (Wagman et al., J. Phys. Chem. Ref. Data 11, Suppl. 2, 1982), ωB97M-V in SMD hydrates a lone HF 14 kJ/mol (43%) too weakly, and a water 4 kJ/mol (16%) too strongly, which by itself makes the side with HF too high.", "smiles": "F + [OH][Al-]([OH])([OH])[O][Si](O)(O)O >> O[Si](O)(O)F + [OH][Al-]([OH])([OH])[OH]", "free_energy_at_25_C_kJ_per_mol": {"ωB97M-V": -10.3, "PBE0-D3(BJ)": -7.5, "r²SCAN-D4": -10.8, "LC-ωPBE-D3(BJ)": -8.1, "CCSD(T)": -10.2, "ωB97M-V in C-PCM": -0.2}, "energy_without_thermal_terms_by_ωB97M-V_kJ_per_mol": 7.0}, "other_saddles_or_held_points": {"about": "These are the structures' own B3LYP-D4 energies, with no thermal terms, above the reactants' complex. None is on the paths above.", "list": [{"between": ["the products' complex", "an adduct"], "is_a_saddle": true, "energy_kJ_per_mol": 111.4, "changing_bonds_ang": ["O–Si 2.17"]}, {"between": ["intermediate 2", "an adduct"], "is_a_saddle": true, "energy_kJ_per_mol": 120.3, "changing_bonds_ang": ["O–H 1.21", "O–H 1.21"]}]}, "starts_in_the_search": 9380, "doubts": ["With a charge of -2, the continuum's errors are likely to be much larger than usual."], "series": ["Si(OH)₃ bound to a metal through O, in which what changes is the group that leaves", "Si(OH)₃–OAl(OH)₃⁻ with each etchant"], "structures_ang": {"the separate cluster": ["O 1.105 -1.327 -2.375", "Al 0.993 -0.065 -1.155", "O 2.656 0.481 -0.985", "O -0.158 1.234 -1.548", "O 0.311 -0.672 0.365", "Si -0.845 -0.169 1.360", "O -0.302 0.356 2.824", "O -1.900 -1.383 1.733", "O -1.627 1.117 0.699", "H 0.286 -1.773 -2.626", "H 2.823 1.187 -0.347", "H 0.060 1.892 -2.220", "H 0.039 -0.305 3.444", "H -2.213 -1.940 1.004", "H -1.228 1.368 -0.175"], "the reactants' complex": ["O -0.495 0.768 2.482", "Al -0.367 -0.754 1.579", "O 1.317 -1.131 1.136", "O -1.073 -2.020 2.578", "O -1.199 -0.526 0.065", "Si -1.783 0.315 -1.168", "O -3.370 -0.045 -1.477", "O -1.718 1.932 -0.863", "O -1.074 -0.066 -2.589", "F 1.451 -0.053 -2.704", "O 1.662 -2.340 -1.345", "O 2.235 0.974 -0.418", "O 0.358 2.645 0.712", "H -0.107 0.794 3.367", "H 1.909 -1.436 1.837", "H -0.965 -2.932 2.276", "H -4.003 0.141 -0.770", "H -0.961 2.249 -0.299", "H -0.065 -0.048 -2.638", "H 1.604 -1.531 -1.909", "H 1.542 -1.987 -0.433", "H 1.994 0.227 0.181", "H 1.954 0.648 -1.315", "H 1.076 2.133 0.263", "H 0.079 2.044 1.451"], "saddle 1": ["O -0.303 0.183 -2.130", "Al 0.859 -0.678 -1.095", "O 0.434 -2.398 -1.207", "O 2.525 -0.304 -1.576", "O 0.765 -0.260 0.584", "Si -0.104 0.377 1.792", "O 0.622 0.639 3.276", "O -0.964 -0.983 2.355", "O -1.471 1.279 1.377", "F 0.820 2.176 1.361", "O -2.706 0.108 -0.841", "O 2.820 2.206 -0.371", "O -1.995 -2.456 0.092", "H -0.090 1.103 -2.338", "H 0.388 -2.787 -2.090", "H 2.736 -0.346 -2.519", "H 1.147 1.452 3.247", "H -1.327 -1.533 1.632", "H -1.200 2.158 1.068", "H -2.415 0.551 -0.012", "H -1.887 0.151 -1.399", "H 2.780 1.339 -0.835", "H 2.069 2.171 0.275", "H -1.133 -2.533 -0.389", "H -2.370 -1.615 -0.258"], "intermediate 1": ["O -0.303 0.182 -2.132", "Al 0.861 -0.677 -1.094", "O 0.442 -2.399 -1.214", "O 2.525 -0.303 -1.588", "O 0.766 -0.262 0.581", "Si -0.072 0.450 1.783", "O 0.622 0.641 3.309", "O -0.943 -0.931 2.352", "O -1.501 1.288 1.381", "F 0.783 2.091 1.375", "O -2.703 0.105 -0.833", "O 2.826 2.189 -0.382", "O -1.998 -2.470 0.068", "H -0.090 1.102 -2.341", "H 0.403 -2.785 -2.099", "H 2.733 -0.354 -2.530", "H 1.173 1.435 3.344", "H -1.300 -1.473 1.625", "H -1.302 2.180 1.060", "H -2.407 0.542 -0.002", "H -1.886 0.150 -1.394", "H 2.792 1.327 -0.858", "H 2.080 2.134 0.259", "H -1.132 -2.540 -0.404", "H -2.367 -1.621 -0.268"], "saddle 2": ["O -1.176 2.380 0.089", "Al -0.593 1.111 1.171", "O -1.992 0.344 1.907", "O 0.613 1.660 2.340", "O 0.313 -0.052 0.160", "Si 2.019 -0.103 -0.550", "O 2.618 0.844 0.692", "O 2.061 -1.775 -0.431", "O 1.495 0.606 -1.979", "F 3.611 -0.159 -1.217", "O -1.374 -1.363 -1.079", "O -0.210 -3.364 0.168", "O -1.328 1.062 -2.337", "H -1.920 2.923 0.381", "H -1.829 -0.323 2.586", "H 0.604 2.587 2.610", "H -0.429 -0.655 -0.390", "H 1.262 -2.230 -0.098", "H 0.538 0.797 -2.044", "H 1.968 1.163 1.359", "H -2.208 -1.256 -0.599", "H -0.511 -3.306 1.087", "H -0.736 -2.654 -0.322", "H -1.433 0.140 -1.979", "H -1.364 1.622 -1.525"], "intermediate 2": ["O 0.039 0.656 1.714", "Al -1.000 1.051 0.264", "O -0.533 2.361 -0.897", "O -2.208 -0.200 -0.269", "O 0.321 -0.081 -0.713", "Si 2.103 0.137 -1.063", "O 2.007 -1.326 -1.908", "O 1.847 1.582 -1.865", "O 2.437 0.218 0.570", "F 3.794 0.216 -1.420", "O -0.001 -2.041 2.227", "O -2.189 2.145 1.163", "O -1.644 -2.765 0.039", "H -0.151 1.182 2.502", "H -0.902 3.233 -0.709", "H -3.116 0.013 -0.017", "H -0.117 -0.578 -1.417", "H 0.961 1.964 -1.634", "H 1.619 0.336 1.115", "H 2.851 -1.573 -2.311", "H -1.875 -1.798 -0.115", "H -2.624 1.725 1.917", "H -0.540 -2.378 1.478", "H -1.102 -3.016 -0.724", "H 0.021 -1.063 2.073"], "saddle 3": ["O 0.333 0.943 1.565", "Al -0.948 1.020 0.266", "O -0.709 1.963 -1.286", "O -2.388 -0.098 0.248", "O 0.114 -0.394 -0.562", "Si 2.241 0.019 -1.299", "O 2.181 -1.577 -1.751", "O 1.550 1.140 -2.273", "O 2.523 0.400 0.267", "F 3.800 0.211 -1.844", "O 0.580 -2.394 1.161", "O -1.802 2.407 1.175", "O -2.229 -2.598 1.236", "H 0.297 1.675 2.195", "H -0.929 2.902 -1.231", "H -3.173 0.322 0.625", "H -0.386 -0.764 -1.302", "H 0.659 1.492 -1.956", "H 1.713 0.605 0.831", "H 1.384 -2.053 -1.482", "H -1.255 -2.681 1.317", "H -2.584 2.751 0.723", "H 0.945 -1.995 1.964", "H -2.332 -1.677 0.867", "H 0.416 -1.620 0.547"], "the products' complex": ["O -2.368 -0.039 1.557", "Al -1.361 1.180 0.740", "O 0.192 1.172 1.587", "O -1.931 2.839 0.892", "O -1.256 0.795 -0.991", "Si 2.202 0.818 -1.201", "O 2.360 1.768 0.138", "O 2.052 -0.729 -0.900", "O 1.040 1.439 -2.193", "F 3.575 1.147 -2.019", "O 1.434 -1.400 1.640", "O -1.141 -2.456 1.087", "O -0.248 -1.835 -1.461", "H -3.278 -0.125 1.243", "H 0.565 0.286 1.774", "H -2.647 3.120 0.307", "H -1.122 -0.150 -1.201", "H 0.672 -1.438 -1.307", "H 0.125 1.290 -1.819", "H 1.574 1.664 0.747", "H 1.706 -1.171 0.707", "H -1.627 -1.616 1.287", "H 0.574 -1.862 1.532", "H -0.896 -2.364 0.139", "H -0.198 -2.335 -2.288"], "saddle 4": ["O 0.398 0.241 2.119", "Al -0.565 1.177 0.949", "O -0.242 2.874 1.275", "O -2.281 0.758 0.937", "O 0.103 0.634 -0.594", "Si 2.259 0.261 -1.136", "O 2.520 -0.058 0.457", "O 1.683 -0.918 -2.106", "O 2.148 1.850 -1.610", "F 3.854 0.111 -1.583", "O -0.276 -2.436 1.764", "O -0.848 -1.319 -2.079", "O -2.373 -1.852 -0.001", "H 0.538 0.583 3.012", "H -0.768 3.528 0.796", "H -2.815 1.010 1.702", "H -0.411 -0.036 -1.136", "H 0.675 -1.109 -2.144", "H 1.251 2.188 -1.463", "H 1.768 0.007 1.096", "H 0.004 -1.512 1.959", "H -1.297 -1.029 -2.885", "H -1.025 -2.316 1.133", "H -1.836 -1.689 -0.840", "H -2.465 -0.947 0.380"]}, "run_times": ["search by a learned potential (OrbMol-v2) plus a model of solvation (25 atoms): 619 s on 32 vCPUs (AMD EPYC).", "convergence of saddles, with the descents to their ends, by B3LYP-D4 in C-PCM water, in PySCF, 7 runs (25 atoms): 683 to 1,831 s each on 8 vCPUs (AMD EPYC).", "relaxation of the lowest candidates by B3LYP-D4 in C-PCM water, in PySCF, 6 runs (15 to 25 atoms): 170 to 463 s each on 8 vCPUs (AMD EPYC).", "search by a learned potential (OrbMol-v2) plus a model of solvation, 5 runs (10 to 25 atoms): 97 to 1,224 s each on 16 vCPUs (AMD EPYC, Intel Xeon).", "vibrations by B3LYP-D4 in C-PCM water, in PySCF, 10 runs (15 to 25 atoms): 213 to 1,162 s each on 16 vCPUs (AMD EPYC, Intel Xeon).", "def2-TZVPD single points in PySCF, in four functionals in SMD water, and in ωB97M-V also in C-PCM and a vacuum, 16 runs (2 to 25 atoms): 11 to 1,079 s each on 4 vCPUs (AMD EPYC, Intel Xeon).", "relaxation of the lowest candidates by B3LYP-D4 in C-PCM water, in PySCF, 4 runs (2 to 10 atoms): 12 to 149 s each on 4 vCPUs (AMD EPYC, Intel Xeon).", "vibrations by B3LYP-D4 in C-PCM water, in PySCF, 4 runs (2 to 10 atoms): 7 to 126 s each on 4 vCPUs (AMD EPYC, Intel Xeon).", "search by a learned potential (OrbMol-v2) plus a model of solvation, 3 runs (2 to 9 atoms): 11 to 176 s each on 4 vCPUs (AMD EPYC)."]}